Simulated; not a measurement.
{"formula": "Rb3Rh2IrSe6", "space_group": "C2/m", "property": "refractive index and optical absorption", "method": {"name": "r²SCAN by independent particles, moved to HSE06's gap, without excitons, local fields, phonons or spin–orbit coupling", "program": "dft", "known_error": "In our tests on 54 crystals with direct gaps over 1.2 eV, it missed the refractive index measured below the gap by 3% on average, while Abbe numbers were about a quarter too high, and absorption near the edge was often only half the measured."}, "notes": ["If p, d or f levels of Ir form a band edge, spin–orbit coupling mixes them, which can brighten a weak or forbidden transition, though not one that parity forbids, and can shrink the spread between polarisations.", "The onsets share the error of HSE06's gap. In our tests on 13 compounds of Ru, Rh or Os without moments, to which it gave under 2.3 eV, HSE06's gap was always wider than the measured one, by 0.35 eV on average.", "Coordinates of k are in the reciprocal axes of the conventional cell."], "caution": "Some of these results are doubtful; see the notes after them.", "structure": {"cell": {"a": 6.728, "b": 11.653, "c": 7.71, "beta": 106.93}, "sites": [["Rb", "2a", 0, 0, 0], ["Rb", "4g", 0, 0.3332, 0], ["Rh", "4h", 0, 0.1667, 0.5], ["Ir", "2d", 0, 0.5, 0.5], ["Se", "4i", 0.221, 0, 0.6618], ["Se", "8j", 0.2205, 0.3335, 0.6617]], "relaxed_in": "r²SCAN", "starting_structure": "a calculated one from the Alexandria database"}, "values": {"refractive_index_at_long_wavelengths": 3.0, "electronic_permittivity": 9.1, "refractive_index_at_589_nm": 3.93, "refractive_index_at_589_nm_by_polarisation": {"perpendicular to the ab plane": 3.06, "along b": 4.35, "along a": 4.38}, "birefringence_at_long_wavelengths": 0.626, "birefringence_at_589_nm": 1.321, "abbe_number": null, "onset_of_direct_absorption_at_1_per_μm_eV": 1.94, "onset_above_band_gap_eV": 0.19, "onset_of_direct_absorption_at_10_per_μm_eV": 2.2, "direct_absorption_at_589_nm_per_μm": 4.9, "efficiency_of_an_ideal_solar_cell_0.5_μm_thick_by_direct_absorption_percent": 21.1}, "ground_state": {"method": "r²SCAN", "program": "dft", "energy_above_hull_meV_per_atom": 0, "magnetic_order": "none"}, "notes_on_the_results": {"notes": ["Every transition is moved up by 0.68 eV, which makes the least direct gap 1.93 eV, as in HSE06. The band gap in HSE06 is 1.75 eV, and without phonons nothing is absorbed between the two.", "The transition across r²SCAN's least direct gap, at a point near k = (0.21, 0.7, 0.2), is weak: its Kane energy 2|p|²/m is 0.28 eV, as a mean over polarisations. The first transition at that point whose mean Kane energy is 1 eV or more lies 0.49 eV higher.", "Some polarisation reaches 1 per μm at 1.93 eV, and at 2.03 eV all of them do, a spread of 0.10 eV. The first polarisation lies perpendicular to the ab plane and the last along b, 90° apart.", "Up to 9 eV, the mean ε₂, smoothed by 0.1 eV, has peaks of 12 at 2.9 eV, 10 at 3.7 eV, 6.6 at 5.1 eV and 7.7 at 7.1 eV.", "Light of 589 nm lies above the direct gap, so the index there is the real part of a complex one, which we haven't tested and which can change fast with the wavelength. The mean index rises by 0.1701 from 656 to 486 nm, for an Abbe number of 17.3, which doesn't count, since the crystal absorbs at or near those wavelengths.", "The mean indices, the absorption, its onsets and the efficiency are from n and k averaged over the three principal polarisations, whose permittivities are the eigenvalues of the complex tensor. The electronic permittivity is the mean of those eigenvalues in the static limit, and so needn't be the mean index squared. At 589 nm the three polarisations have indices of 3.06, 4.35 and 4.38, and coefficients 4πk/λ of 9.1, 3.0 and 2.6 per μm. The onsets that are given for single polarisations are for linear ones, which needn't be these. Where the polarisations differ much, a real film or powder can be far from their mean, depending on its grains' size and orientation.", "Sunlight (AM1.5G) offers 21.0 mA/cm² above the band gap of 1.75 eV, of which a film 500 nm thick on a mirror, with no reflection at its front, absorbs 15.8 by direct transitions. With only the radiative loss of a perfect absorber with that gap, a film's efficiency would be 21.1%.", "Spin–orbit coupling, which is left out, narrows the least direct gap by 0.08 eV, and may move the onsets by as much.", "The remaining notes are on the crystal's structure and ground state.", "At its size, the gap in r²SCAN is typically 20 to 40% too narrow, by our tests, and can be under half the real one."]}, "run_times": {"this_property": ["HSE06 single point with band energies (12 atoms, 63 k-points, bands at 11 k-points): 27 s on 16 vCPUs (AMD EPYC).", "r²SCAN single point with independent-particle optics (12 atoms, 63 k-points, 156 bands, k·p interpolation between the k-points): 3.9 min on 4 vCPUs (Intel Xeon).", "r²SCAN single point with independent-particle optics (12 atoms, 63 k-points, 1 k-point for the optics, 34 empty bands): 75 s on 4 vCPUs (Intel Xeon).", "Together these used 28 vCPU-minutes."]}}